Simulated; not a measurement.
{"step": "Al(CH3)* → Al* + CH3*", "face": "Rh(211)", "about": "Part of a network of reactions for the thermal atomic layer deposition of Rh on itself. The slab was cut from the crystal at rev-vdW-DF2's lattice (a = 3.811 Å), and is 8.4 Å thick, with its lowest 50% of atoms held. It has (111) terraces three atoms wide, between (100) steps. In rev-vdW-DF2's tests of this slab with Cl, CO and an adatom, a finer k-mesh than the energies' moved an energy of adsorption by up to 0.02 eV (1.3%), a wider cell (where the site was the same) by 0.006 eV (0.4%), and more held layers by 0.03 eV (1.7%), where the percentages are of those energies' mean size. The clean slab has no moment in rev-vdW-DF2, but r²SCAN+rVV10 has a magnetic state that is 2 meV an atom lower, which isn't used.", "method": "Plane-wave PAW DFT in our DFT code. rev-vdW-DF2 made the structures and vibrations, from starts that learned potentials proposed, and r²SCAN+rVV10, optB88-vdW and RPBE are single points on those structures. optB88-vdW is close kin to rev-vdW-DF2, so their agreement shows little, and RPBE has no dispersion, so it binds large fragments too weakly. A star marks what is adsorbed. Each fragment is alone in its cell on a clean face, where a film that grows is crowded and rough. Energies are electronic, with no zero-point energy unless they say so. The slab is Rh72, with its lowest 36 atoms held, in a cell of 1.07 nm² by 25 Å, with a dipole correction. Its k-mesh is 2×2 shifted for structures and 3×3 for energies, which are extrapolated from a Gaussian smearing of 0.2 eV. Each energy had a search for lower electronic states. rev-vdW-DF2's also tested for a magnet, and the other methods have spin only where it found one. Wavenumbers are with the slab held still, so by the reduced mass the stretch of a bond to one of its atoms is too low, by up to about half where that atom is much the lighter. Reactants and products are each at their lowest found, and apart, from runs that aren't among those timed here. Atoms count as bonded within 1.22 times the sum of their covalent radii plus 0.1 Å, and hollows of different stacking aren't told apart.", "search": "The learned potential PET-MAD began 18 scans and 40 guesses with the bonds half made, and refined the lowest, which it also tried at 24 other places. Another learned potential climbed from 32 copies of the lowest tops. DFT tried 3 of the lowest paths, and a lower one may exist. Moves between sites and conformers are taken to be faster than the step. One calculator jumped between all these structures, which is the likely cause of any warning on its trajectory's energy.", "known_errors": ["Against 15 barriers of small molecules on Ru, Rh, Ir and NiAl, derived from measurements (three are those of functionals that match molecular beams, one of them RPBE), the mean absolute error was 0.41 eV (46% of the mean size) in rev-vdW-DF2, 0.50 (55%) in r²SCAN+rVV10, 0.35 (39%) in optB88-vdW and 0.16 (18%) in RPBE. On average rev-vdW-DF2 put the 7 from the gas 0.56 eV (77%) too low, the 5 splittings on the surface 0.29 eV (31%) too low and the 3 recombinations 0.28 eV (22%) too high. In rev-vdW-DF2, 29 differences between them of over 0.2 eV (0.87 on average) were 58% off, and 86% had the right sign. So rev-vdW-DF2 missed our pass mark (0.2 eV and 25%, with differences under 50% off and 85% right in sign). RPBE met it. Trends between faces are barely tested. No measured case had a halogen, a precursor or a large ligand, or was on Mo or a silicide.", "In all 26 whole reactions that were checked against tabulated enthalpies (of metal halides, carbonyls and RuO₄), all four methods put the way from the gaseous precursor to the film too far uphill, by a mean 1.6 to 1.9 eV a molecule (47% to 57% of the mean size). Their spread doesn't show this error, and how it's shared among the steps is unknown.", "A random 162 steps were searched again on PET-MAD alone, about three times as hard and from another seed. In rev-vdW-DF2 its top was over 0.1 eV lower (about 14% of a typical barrier) in 24, and that much higher in 11. Only 10 of the lower ones were converged saddles that lead to the products, and those were at most 0.5 eV lower.", "As a test of the program alone, VASP made r²SCAN+rVV10 single points on the same structures for 1099 steps of smaller fragments without spin. Its barriers differed from our DFT code's by a mean 0.004 eV (0.6% of their mean size), and by at most 0.03."], "outcome": "The top is a saddle that was converged on DFT's forces, with a negative curvature along its mode. DFT relaxations from its two sides gave the structures before and after it. Those could stop at 0.05 eV/Å, so either may be a shelf and no true minimum.", "top_above_the_reactants_eV": {"rev-vdW-DF2": 0.35, "r²SCAN+rVV10": 0.36, "optB88-vdW": 0.4, "RPBE": 0.55, "range": "0.20 eV, 48% of their mean size (0.05 eV without RPBE)"}, "reaction_energy_eV": {"rev-vdW-DF2": -0.11, "r²SCAN+rVV10": -0.13, "optB88-vdW": -0.02, "RPBE": 0.16, "range": "0.29 eV, 276% of their mean size (0.11 eV without RPBE)", "signs": "differ, but only by RPBE's"}, "rates": {"about": "By transition-state theory, at kT/h over the highest in free energy of the top and the two sides, with no tunnelling, diffusion or count of equivalent paths. Where two fragments meet, a constant is per site, and is to be multiplied by both coverages. The adsorbate's atoms vibrate harmonically on a rigid slab, with imaginary modes and those under 50 cm⁻¹ raised to that, which understates the entropy of what is loosely bound.", "°C": [200, 300, 400], "forward": {"rev-vdW-DF2_zero_point_change_to_the_top_eV": -0.02, "rev-vdW-DF2_prefactor_over_the_top_at_300_°C_per_s": "5.2e+11", "log10_rate_constant_per_s": {"rev-vdW-DF2": [8.2, 8.8, 9.3], "r²SCAN+rVV10": [8.1, 8.7, 9.2], "optB88-vdW": [7.7, 8.4, 8.9], "RPBE": [6.1, 7.1, 7.8], "range": [2.1, 1.7, 1.5], "range_without_RPBE": [0.5, 0.4, 0.4]}}, "backward": {"rev-vdW-DF2_zero_point_change_to_the_top_eV": 0.0, "rev-vdW-DF2_prefactor_over_the_top_at_300_°C_per_s": "6.3e+12", "log10_rate_constant_per_s": {"rev-vdW-DF2": [7.9, 8.8, 9.4], "r²SCAN+rVV10": [7.5, 8.4, 9.1], "optB88-vdW": [8.2, 9.0, 9.6], "RPBE": [8.6, 9.4, 9.9], "range": [1.1, 1.0, 0.8], "range_without_RPBE": [0.7, 0.6, 0.5]}}}, "in_rev-vdW-DF2": {"apart": {"Al(CH3)*": "Al to 5 Rh", "Al*": "Al to 5 Rh", "CH3*": "C to 2 Rh; H to 1 Rh"}, "along_the_path": {"before": {"eV_against_the_top_on_the_structures_mesh": -0.02, "parting_Al1–C2_Å": 2.3, "bonded": "Al to 5 Rh; C to 1 Rh"}, "top": {"eV_against_the_top_on_the_structures_mesh": 0.0, "parting_Al1–C2_Å": 2.61, "bonded": "Al to 5 Rh; C to 1 Rh"}, "after": {"eV_against_the_top_on_the_structures_mesh": -0.35, "parting_Al1–C2_Å": 3.6, "bonded": "Al to 5 Rh; C to 2 Rh; H to 1 Rh"}}, "at_the_top": {"bonds_to_the_slab_Å": {"Al1–Rh(s)": [2.46, 2.47, 2.53, 2.55, 2.59], "C2–Rh(s)": [2.1]}, "own_bonds_Å": {"C2–H3": 1.1, "C2–H4": 1.11, "C2–H5": 1.11}, "bader_charge_e": 1.3, "bader_charges_e": {"Al1": 1.56, "C2": -0.26, "H3": 0.04, "H4": 0.02, "H5": -0.06}, "work_function_eV": {"clean": 5.15, "with_it": 4.79}, "d_band_centre_of_the_bonded_atoms_when_clean_eV": -1.76, "largest_move_of_a_slab_atom_Å": 0.13, "wavenumbers_cm-1": "111i 77 159 201 228 281 425 602 641 1164 1347 1362 2800 2862 2997", "structure_Å": "Al1 0.00 0.00 0.60; C2 -2.19 0.20 1.99; H3 -2.48 -0.62 2.68; H4 -2.93 1.02 2.01; H5 -1.27 0.66 2.40; Rh(s) -1.01 1.00 -1.43; Rh(s) 1.17 -0.77 -1.43; Rh(s) 1.44 1.79 -0.61; Rh(s) -2.38 -0.72 0.11; Rh(s) -0.28 -2.47 0.04"}}, "run_times": ["a search for a fragment's poses with the learned potential PET-MAD (77 atoms): 214 s on 16 vCPUs (AMD EPYC).", "a search for a step's saddles with the learned potential PET-MAD (77 atoms): 1,074 s on 16 vCPUs (AMD EPYC).", "rev-vdW-DF2 search for a saddle and its ends in our DFT code, with the learned potential PET-MAD choosing the steps, 2 runs (77 atoms): 549 to 1,571 s each on 16 vCPUs (Intel Xeon).", "rev-vdW-DF2 relaxation of a slab in our DFT code (72 atoms): 34 s on 16 vCPUs (AMD EPYC).", "rev-vdW-DF2 single point on a slab in our DFT code, with a search for lower electronic states, 3 runs (72 to 77 atoms): 25 to 464 s each on 16 vCPUs (AMD EPYC).", "r²SCAN+rVV10 single point on a slab in our DFT code, with a search for lower electronic states, 2 runs (72 to 77 atoms): 122 to 266 s each on 16 vCPUs (AMD EPYC).", "optB88-vdW single point on a slab in our DFT code, with a search for lower electronic states, 2 runs (72 to 77 atoms): 38 to 225 s each on 16 vCPUs (AMD EPYC, Intel Xeon).", "RPBE single point on a slab in our DFT code, with a search for lower electronic states, 2 runs (72 to 77 atoms): 29 to 52 s each on 16 vCPUs (AMD EPYC, Intel Xeon).", "searches for saddles and their ends with a learned potential, and not DFT (77 atoms): 19 s on one shared H100.", "rev-vdW-DF2 force constants of an adsorbate by finite differences in our DFT code (77 atoms): 1,123 s on 16 vCPUs (Intel Xeon)."]}